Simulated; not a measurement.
{"formula": "NiGeSe", "space_group": "Pca2_1", "property": "relaxed structure and formation energy", "method": {"name": "r²SCAN", "program": "dft", "known_error": "On compounds other than oxides and halides in our tests, it missed measured formation enthalpies by 0.06 eV per atom and volumes by 1.6% on average. Its competing phases and elements may have used any of our builds. Put on one zero, their energies agreed within 0.13 meV per atom in nine of ten, but about one magnetic run in fifty ended in another state."}, "notes": ["A learned potential took the relaxation's first steps, and DFT finished it. No distortion of lower symmetry was looked for, except any that an order of spins or orbitals brings, so the crystal may be unstable against one.", "The hull is built from a list of measured and predicted phases of these elements, in the same method. Most of those were relaxed by a learned potential and then loosely by DFT, which in a few left the potential's cell as it was.", "In our tests the cohesive energies of 22 transition metals missed by 0.4 eV per atom on average, and a compound carries its elements' errors in proportion.", "The formation energy is relative to ferromagnetic fcc Ni, diamond Ge and trigonal Se."], "caution": "Some of these results are doubtful; see the notes after them.", "values": {"formation_energy_eV_per_atom": -0.303, "energy_above_hull_meV_per_atom": 22, "cohesive_energy_eV_per_atom": 3.99, "band_gap_eV": 0.0, "states_at_fermi_level_per_eV_per_atom": 0.05, "unenhanced_sommerfeld_coefficient_mJ_per_K2_per_mol_of_atoms": 0.12, "density_g_per_cm3": 7.16, "volume_Å3_per_atom": 16.25, "magnetic_order": "none", "dimensions_of_bonding": 3, "is_polar": true, "nearest_neighbours_Å": {"Ni–Ge": 2.39, "Ni–Se": 2.4}, "neighbours": {"Ni": "3 Ge (1 at 2.39 and 2 at 2.40 Å) and 3 Se (1 at 2.40, 1 at 2.41 and 1 at 2.44 Å)", "Ge": "3 Ni (1 at 2.39 and 2 at 2.40 Å) and 1 Se at 2.47 Å [1 more Se at 3.21 Å]", "Se": "3 Ni (1 at 2.40, 1 at 2.41 and 1 at 2.44 Å) and 1 Ge at 2.47 Å"}, "shortest_distances_of_other_pairs_Å": {"Ge–Ge": 3.22}, "lowest_mixture_of_other_formulas": [{"formula": "NiGe", "space_group": "Pnma", "share_of_atoms": 0.467, "formation_energy_eV_per_atom": -0.263, "structure_is_from": "the Materials Project"}, {"formula": "GeSe2", "space_group": "P2_1/c", "share_of_atoms": 0.3, "formation_energy_eV_per_atom": -0.317, "structure_is_from": "the Materials Project"}, {"formula": "Ni3Se4", "space_group": "Fd-3m", "share_of_atoms": 0.233, "formation_energy_eV_per_atom": -0.368, "structure_is_from": "the Materials Project"}], "energy_above_that_mixture_meV_per_atom": 1}, "structure": {"cell": {"a": 5.794, "b": 5.831, "c": 5.774}, "sites": [["Ni", "4a", 0.0022, 0.25, 0], ["Ge", "4a", 0.124, 0.3786, 0.3763], ["Se", "4a", 0.1224, 0.868, 0.1217]], "relaxed_in": "r²SCAN", "before_relaxation": {"source": "a calculated one, made by putting other elements into a structure from the Materials Project or the Crystallography Open Database and relaxing it with the learned potential PET-OMat", "space_group": "Pca2_1", "cell": {"a": 5.822, "b": 5.852, "c": 5.813}, "sites": [["Ni", "4a", 0.0011, 0.2474, 0], ["Ge", "4a", 0.1262, 0.3803, 0.3739], ["Se", "4a", 0.1237, 0.8687, 0.1237]]}}, "notes_on_the_results": {"notes": ["The states at the Fermi level are averaged over about 0.1 eV. Its bands overlap so little that this average may be what gives it most of them, so they and the Sommerfeld coefficient are only rough.", "Through its 3 Se, Ni shares corners with 6 Ni (Ni–Se–Ni 116 to 117°). That count leaves out Ge.", "The crystal lies 22 meV per atom above another structure of this formula, one from OQMD in space group P2_1/c. That structure has a formation energy of −0.325 eV per atom and 16.7 Å³ per atom, and is listed with 12 atoms in its primitive cell. On its own mesh of k-points, that structure's gap is zero in r²SCAN.", "The relaxed crystal is itself among the listed phases, one built by analogy with a form of PtGeSe.", "No lower state came from starting with parallel spins.", "It has no gap, as the valence and conduction bands overlap, by at least 0.05 eV.", "Its bands, in r²SCAN, touch or overlap only slightly, and that functional can close a real gap."]}, "run_times": {"relaxation_and_ground_state": ["r²SCAN single point, 5 runs (12 atoms): from 29 s (200 k-points, light settings) to 2.2 min (432 k-points) on 4 vCPUs (Intel Xeon), summing to 6.4 min.", "r²SCAN relaxation (12 atoms, 200 k-points, 6 steps): 38 s on 16 vCPUs (Intel Xeon).", "r²SCAN single point with band energies, 2 runs (12 atoms, 250 k-points): 33 s (bands at 189 k-points) and 39 s (bands at 669 k-points) on 16 vCPUs.", "r²SCAN single point with band energies, 2 runs (12 atoms, 250 k-points): 72 s (bands at 10 k-points) and 75 s (bands at 17 k-points) on 4 vCPUs (Intel Xeon).", "Together these used 65 vCPU-minutes."]}}